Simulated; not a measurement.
{"formula": "BaMo2(PO4)3", "space_group": "R-3c", "property": "surface energy and work function", "of": {"face": "(0 0 0 1)", "terminations": ["Mo, with Ba at 0.38 Å and 3 O at 1.13 Å beneath it as cut", "Mo, with 3 O at 1.13 Å beneath it as cut"]}, "method": {"name": "r²SCAN on a slab", "program": "dft"}, "notes": ["The cut isn't flat, but goes round some atoms.", "The slab's two sides differ, so its energy and stress are their means, and any pair of numbers is in the order of the terminations.", "The slab is bare and stoichiometric. A learned potential (PET-OMat) chose its cut and starting positions, from which r²SCAN relaxed it, with its middle held.", "The remaining notes are on the crystal's structure and ground state.", "Without a U, r²SCAN can turn an insulating oxide or halide with moments into a metal.", "r²SCAN can give a metal moments that are too large, or that the real one lacks, and can choose the wrong order."], "caution": "Some of these results are doubtful; see the notes after them.", "values": {"mean_surface_energy_J_per_m2": null, "work_function_eV": null}, "structure": {"cell": {"a": 8.615, "c": 23.853}, "sites": [["Ba", "6b", 0, 0, 0], ["Mo", "12c", 0, 0, 0.1505], ["P", "18e", 0.286, 0, 0.25], ["O", "36f", 0.0259, 0.1953, 0.9054], ["O", "36f", 0.0485, 0.216, 0.1978]], "relaxed_in": "r²SCAN", "starting_structure": "a measured one from the Crystallography Open Database", "slab": {"atoms": 72, "thickness_A": 15.9, "surface_cell": {"a": 8.6, "b": 8.62, "gamma": 60.1}}}, "ground_state": {"method": "r²SCAN", "program": "dft", "energy_above_hull_meV_per_atom": 11, "magnetic_order": "ferromagnetic", "kind_of_order_is_decided_in_this_method": false}, "notes_on_the_results": {"notes": ["The slab, or the cell that it's set against, may not have kept the crystal's state of spins and orbitals. More than 3.5 Å below the face, neighbouring atoms move 0.5 Å against each other as the slab relaxes, so it may no longer be a piece of this crystal. So its figures are unreliable, and none is given as a value.", "The cut breaks 9.3 Mo–O (2.06 to 2.08 Å) and 4.7 Ba–O (2.75 to 2.77 Å) bonds per nm², besides 4.7 Ba–O (3.44 to 3.50 Å) contacts, for the two new faces together.", "In r²SCAN+U (U = 2.7 eV on Mo) the crystal is a metal. Here it's relaxed and cut without the U, which our slabs keep only for closed shells, or for magnets with a clear gap. The slab's d or f electrons may still have settled in other orbitals than the crystal's, which isn't checked directly.", "The remaining notes are on the crystal's structure and ground state.", "Its volume ends 5% larger than in the measured structure from which it began, which is beyond the usual error.", "The magnetic order is undecided, since the lowest states are too close to rank with confidence.", "A distortion to a lower symmetry strains the crystal by up to 0.5% and shifts atoms by up to 0.04 Å, which is averaged out in the structure that is given.", "The ground state's Fermi level lies about 0.2 eV below a gap of about 1.6 eV, with 2 holes between them for every 36 atoms."], "on_the_method": {"known_error": "None applies, since it gives no value."}}, "run_times": {"this_property": ["The learned potential PET-OMat, first guess at the structure, which DFT may not use (36 atoms): 13 s on 4 vCPUs (AMD EPYC).", "The learned potential PET-OMat, screening and relaxations of candidate slabs, 4 runs: from 2.1 min (at most 96 atoms, 1 face) to 16 min (at most 200 atoms, 11 faces) on 16 vCPUs, summing to 25 min.", "r²SCAN relaxation in a fixed cell, 4 runs (spin-polarised, cell with vacuum): from 4.0 min (108 atoms, 15 k-points, 9 steps) to 12 min (72 atoms, 25 k-points, 12 steps) on 16 vCPUs (AMD EPYC), summing to 35 min.", "r²SCAN single point, 7 runs (spin-polarised): from 3.1 min (36 atoms, 490 k-points) to 7.7 min (72 atoms, 49 k-points, cell with vacuum) on 16 vCPUs (AMD EPYC), summing to 37 min.", "Together these used 26 vCPU-hours.", "These runs were for 4 cuts of its faces together."]}}